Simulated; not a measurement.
{"formula": "DyFeO3", "space_group": "Pnma", "property": "relaxed structure and ground state", "method": {"name": "r²SCAN", "program": "our DFT code", "in_general": "The crystal is relaxed with density functional theory in our DFT code, a plane-wave PAW code, using r²SCAN, a meta-GGA functional, with spin. DFT starts from a learned potential's guess (PET-MAD or PET-OMat) where that lies near the starting structure, and from the starting structure too where the guess goes far. A few collinear magnetic orders are tried wherever a moment survives, and the relaxation keeps the starting symmetry unless such an order lowers it. All this is at 0 K, for perfectly ordered crystals, without zero-point energy, spin–orbit coupling, a Hubbard U or long-range dispersion forces.", "caveats": ["Holding 4f in the core leaves false steps in formation energy. Beyond La's own error against measurement, our sesquioxides in plain r²SCAN are bound too weakly by 0.4 eV for each Pr, 0.25 for Nd and 0.1 for Sm, and too strongly by up to 0.1 for Tb to Er and 0.2 for Tm.", "The steps are smaller in alloys. The energy above competing phases mostly cancels these steps. A frozen 4f shell overstates the lanthanides' contraction. In our r²SCAN tests against measured cells, insulators' volumes were typically 2% too large with Pr or Nd and 1 to 2% too small with Dy to Tm, against 0.5% too large with Y, La or Lu.", "Our PAW files hold the 4f electrons of Dy in the core, as those of a trivalent ion, so its 4f moments and levels are left out unless a method treats that shell by name."]}, "notes": ["Dy is calculated as trivalent, with its 4f electrons held in the core, so their moment and levels are left out. Its PAW file is pslibrary's, regenerated by Quantum ESPRESSO 7.5's atomic code with an added f projector that was set by agreement with VASP.", "Holding 4f in the core leaves false steps in formation energy. Beyond La's own error against measurement, our sesquioxides in plain r²SCAN are bound too weakly by 0.4 eV for each Pr, 0.25 for Nd and 0.1 for Sm, and too strongly by up to 0.1 for Tb to Er and 0.2 for Tm. Gd's and Lu's, with 4f in the valence, are 0.15 and 0.2 too weak on that scale. The steps are smaller in alloys. The energy above competing phases mostly cancels these steps. A frozen 4f shell overstates the lanthanides' contraction. In our r²SCAN tests against measured cells, insulators' volumes were typically 2% too large with Pr or Nd and 1 to 2% too small with Dy to Tm, against 0.5% too large with Y, La or Lu."], "values": {"volume_Å3_per_atom": 11.17, "density_g_per_cm3": 7.92, "band_gap_eV": 1.64, "least_direct_gap_eV": 1.64, "magnetic_order_without_4f_moments": "antiferromagnetic", "net_spin_moment_without_4f_moments_μB_per_formula_unit": 0.0, "largest_atomic_spin_moment_without_4f_moments_μB": 3.8}, "structure": {"cell": {"a": 5.6, "b": 7.587, "c": 5.256}, "sites": [["Dy", "4c", 0.0711, 0.25, 0.4801], ["Fe", "4a", 0, 0, 0], ["O", "4c", 0.461, 0.25, 0.612], ["O", "8d", 0.1952, 0.5574, 0.6926]], "relaxed_in": "r²SCAN", "starting_structure": "a measured one from the Crystallography Open Database", "before_relaxation": {"space_group": "Pnma", "cell": {"a": 5.596, "b": 7.629, "c": 5.301}, "sites": [["Dy", "4c", 0.0666, 0.25, 0.4828], ["Fe", "4a", 0, 0, 0], ["O", "4c", 0.4626, 0.25, 0.6081], ["O", "8d", 0.1967, 0.5557, 0.6925]]}}, "measured": ["Measured at 293 K: a = 5.596 Å, b = 7.629 Å and c = 5.301 Å (Streltsov and Ishizawa, Acta Crystallographica B, 1999; COD 2003125). The relaxed volume is 1.3% smaller. In the measured cell, the relaxed fractional coordinates put every atom within 0.03 Å of its measured place."], "notes_on_the_results": {"notes": ["Relaxed DyFeO₃: space group Pnma, 20 atoms in the primitive cell, 11.17 Å³ per atom, 7.92 g/cm³", "Neighbours: Dy has 8 O at 2.23 to 2.68 Å [1 more O at 3.17 Å]. Fe has 6 O (4 at 2.00 and 2 at 2.03 Å) [FeO₆ octahedron]. O1 has 2 Fe at 2.00 Å (143° apart) and 2 Dy at 2.23 and 2.29 Å. O2 has 2 Fe at 2.00 and 2.03 Å (145° apart) and 3 Dy (1 at 2.28, 1 at 2.48 and 1 at 2.68 Å). The shortest Dy–Fe distance is 3.06 Å, Dy–Dy 3.70 Å and Fe–Fe 3.79 Å.", "Formation energy: −2.841 eV per atom, from hcp Dy (space group P6_3/mmc), ferromagnetic bcc Fe (space group Im-3m) and O₂ molecules.", "Magnetism: antiferromagnetic, with no net moment. Spins are opposed in all of the Fe–Fe pairs at 3.79 Å and in all at 3.84 Å. The spins form alternating (110) layers, 2.3 Å apart. The pairs that O bridges at over 140° are Fe–O–Fe at 3.79 Å (143°) and 3.84 Å (145°), all opposed. The moments within atomic spheres, whose radii are about 0.4 of each atom's shortest bond and so grow with it, are Fe ±3.80 μB. Dy's 4f moment is left out, since its 4f electrons are held in the core.", "This is the lowest state found from 18 collinear starts. On the structure relaxed from parallel spins, rougher runs with fewer k-points give the states these energies in meV per Fe, by the share of Fe–Fe pairs that are opposed: this order (all at 3.81 Å, all at 3.85 Å and none at 5.28 Å), −272; half at 3.81 Å, all at 3.85 Å and none at 5.28 Å, −236; none at 3.81 Å, all at 3.85 Å and none at 5.28 Å, −197; all at 3.81 Å, half at 3.85 Å and none at 5.28 Å, −194; parallel, 0. With each relaxed and with the full k-points, this state lies 281 meV per Fe below parallel spins. The list leaves out further states, from −191 up.", "Band gap (r²SCAN): 1.64 eV, direct, at the zone-boundary point k = (0, 0.5, 0.5). Here k is in the reciprocal axes of the conventional cell."]}, "run_times": {"this_calculation": ["Our DFT code, r²SCAN single point, 5 runs (20 atoms): from 12 s (72 k-points, light settings) to 25 s (54 k-points, spin-polarised) on 4 vCPUs (Intel Xeon), summing to 1.7 min.", "Our DFT code, r²SCAN single point, 19 runs (spin-polarised): from 7 s (20 atoms, 72 k-points, light settings) to 46 s (40 atoms, 32 k-points, light settings) on 16 vCPUs, summing to 7.0 min.", "Our DFT code, r²SCAN relaxation, 2 runs (20 atoms, spin-polarised): 12 s (54 k-points, 6 steps) and 17 s (90 k-points, 5 steps) on 16 vCPUs (Intel Xeon).", "Our DFT code, r²SCAN single point with band energies, 2 runs (20 atoms, 180 k-points, spin-polarised): 28 s (bands at 20 k-points) and 38 s (bands at 102 k-points) on 16 vCPUs (Intel Xeon).", "Together these used 2.4 vCPU-hours."]}}